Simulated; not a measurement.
{"formula": "Mn5Si3O12", "space_group": "I4_1/a", "property": "the elastic constants, and the bulk, shear and Young's moduli", "method": {"name": "small strains, starting from the crystal as relaxed in PBEsol", "program": "our DFT code", "run_in": "PBEsol", "as_run": ["Our DFT code strained the relaxed crystal, in PBEsol."], "in_general": "The cell is strained slightly along each independent direction, its atoms are relaxed, and the elastic constants are read from the stresses, in the ground state's own method and magnetic order. The moduli are Hill's means for a dense polycrystal at 0 K. They say how a perfect crystal gives at first, and nothing of when it yields or breaks. Our DFT code, VASP or ABINIT gives the forces and stresses, and our own scripts fit the constants to them. Outside our DFT code they also relax the atoms, and they correct VASP's stress for its cutoff."}, "notes": ["Our DFT code strained the relaxed crystal, in PBEsol."], "caution": "Some of these results are doubtful; see the notes after them.", "structure": {"origin_choice": 2, "cell": {"a": 11.722, "c": 11.857}, "sites": [["Mn", "8c", 0, 0, 0], ["Mn", "8d", 0, 0, 0.5], ["Mn", "8e", 0, 0.25, 0.3727], ["Mn", "16f", 0.1268, 0.0003, 0.7521], ["Si", "4a", 0, 0.25, 0.125], ["Si", "4b", 0, 0.25, 0.625], ["Si", "16f", 0.124, 0.4956, 0.7609], ["O", "16f", 0.0327, 0.0516, 0.3281], ["O", "16f", 0.035, 0.4399, 0.8549], ["O", "16f", 0.0469, 0.1514, 0.0382], ["O", "16f", 0.053, 0.3441, 0.5344], ["O", "16f", 0.1482, 0.0403, 0.5446], ["O", "16f", 0.1677, 0.4692, 0.0651]], "relaxed_in": "PBEsol", "starting_structure": "a measured one from the Crystallography Open Database"}, "values": {"bulk_modulus_in_GPa": null, "shear_modulus_in_GPa": null, "Young's_modulus_in_GPa": null}, "notes_on_the_results": {"notes": ["Stiffness: a strain of about 1% moves atoms by up to 0.18 Å, too far for the stresses to be taken as linear in it, so there are no reliable elastic constants. The crystal is very soft along that motion, or unstable. Atoms of the site O1 move furthest, one of them roughly along [10−1], under the strain ε₃ = −1%, ε₄ = −1.5%, ε₆ = +1.5% (x along a and y in the plane of a and b).", "A linear fit to the stresses all the same gives, in GPa, C₁₁ = 225, C₁₂ = 120, C₁₃ = 118, C₃₃ = 172, C₄₄ = 32.1, C₆₆ = 42.2, C₁₆ = −15.9 (atoms relaxed under strains of about 1%, x along a and y in the plane of a and b). Hill's mean of those gives a bulk modulus of 147 GPa and a shear modulus of 37.6 GPa. These numbers may be far off, and don't count as results."]}, "run_times": {"this_calculation": ["Our DFT code, PBEsol relaxation in a fixed cell for the elastic constants, 5 runs (80 atoms, 4×4×4 k-mesh, spin-polarised): from 4.0 min (4 steps) to 43 min (11 steps) on 16 vCPUs, summing to 79 min."]}}